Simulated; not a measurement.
{"formula": "WICl3", "space_group": "C2/m", "property": "magnetic ground state among collinear orders", "method": {"name": "r²SCAN+U+rVV10 (U = 3 eV on W)", "program": "dft", "known_error": "On oxides and halides with a U in our tests, it told rightly whether a magnet has a net moment or is an antiferromagnet in 158 of 184, missed measured ordered moments by 0.3 μB on average, and gave an order to 10 of 11 that really have none. Its competing phases and elements may have used any of our builds. Put on one zero, their energies agreed within 0.13 meV per atom in nine of ten, but about one magnetic run in fifty ended in another state."}, "notes": ["The moments are spins alone, and a site's is that within a sphere whose radius is about 0.4 of its atom's shortest bond. That holds only a third to three quarters of a 4d or 5d ion's spin.", "The values with spin–orbit coupling rest on a further run, with no atom moved and the spins started along c. All the others leave it out.", "The magnetic orders were compared without spin–orbit coupling, which is strong on W, and can change which is lowest.", "With a U, an order of the d orbitals can distort a crystal far more than it really does."], "caution": "Some of these results are doubtful; see the notes after them.", "structure": {"cell": {"a": 12.141, "b": 8.112, "c": 7.601, "beta": 130.59}, "sites": [["W", "4i", 0.0009, 0, -0.235], ["I", "4i", 0.2095, 0, 0.7164], ["Cl", "4i", 0.1856, 0, 0.1868], ["Cl", "8j", 0.0039, 0.2861, 0.2459]], "relaxed_in": "r²SCAN+U+rVV10 (U = 3 eV on W)", "starting_structure": "a calculated one from the Open Quantum Materials Database"}, "values": {"magnetic_order": "antiferromagnetic", "kind_of_order_is_decided_in_this_method": true, "net_moment_μB_per_formula_unit": 0.0, "site_moments_μB": {"W": [1.23, -1.23], "I": [0.04, -0.04]}, "with_spin_orbit": {"sizes_of_spin_moments_μB": {"W": 1.2}}, "without_it_on_the_same_k_points": {"sizes_of_spin_moments_μB": {"W": 1.23}}}, "ground_state": {"method": "r²SCAN+U+rVV10", "program": "dft", "energy_above_hull_meV_per_atom": 116}, "notes_on_the_results": {"notes": ["By their coarse meshes of k-points, the list's energies can be several meV off.", "Spins are opposed in all of the W–W pairs at 3.59 Å and in none at 4.01 Å. The spins form (1 1 −1) layers 2.6 to 2.9 Å apart, two up and two down.", "This is the lowest state found from 20 collinear starts. The list's distances and energies, per W, are from rougher runs with fewer k-points, on one structure close to the final one. With the two compared states relaxed and with the full k-points, this state lies 23 meV per W below parallel spins. The list leaves out further states, from +5.1 up.", "The electrons with a U may settle in several states, and this is the lowest that a search found in this cell. The orbitals with a U have less symmetry than the starting structure, and the atoms were free to follow. A run that starts from free atoms' orbitals, with high parallel spins, ends instead in a metal. That lies 6 meV per atom above the lowest state that a search of the orbitals finds, with both on a starting guess that a learned potential had relaxed and DFT hadn't.", "A U works against bonds between atoms of Mo or W, and favours moments in their place. In our tests the U stretched the Mo–Mo pairs of four halides 0.6 to 0.7 Å beyond their measured lengths, which r²SCAN alone missed by 0.2 to 0.3. It stretched two other crystals' by 0.2, and left several as they were. In this crystal, atoms of Mo or W have moments, and their polyhedra share edges or faces. Not all such neighbours really bond. But if these do, their moments, their couplings and the gap may be false, and a form with shorter bonds may be more stable.", "The gap in r²SCAN+U+rVV10 may be too narrow, but a U on Mo or W can also open a gap in a crystal that is really a metal."]}}